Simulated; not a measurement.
{"formula": "V3OF11", "space_group": "P1", "property": "magnetic ground state among collinear orders", "method": {"name": "r²SCAN+U+rVV10 (U = 1 eV on V)", "program": "dft", "known_error": "On oxides and halides with a U in our tests, it told rightly whether a magnet has a net moment or is an antiferromagnet in 158 of 184, missed measured ordered moments by 0.3 μB on average, and gave an order to 10 of 11 that really have none. Its competing phases and elements may have used any of our builds. Put on one zero, their energies agreed within 0.13 meV per atom in nine of ten, but about one magnetic run in fifty ended in another state."}, "notes": ["The moments are spins alone, and a site's is that within a sphere whose radius is about 0.4 of its atom's shortest bond.", "A label such as V1 counts that element's sites, in the structure's order.", "In our tests on five chlorides and bromides, the gap in r²SCAN with a U was up to 1.5 eV too narrow. We have tested no fluoride, whose gap may be several eV too narrow.", "A U can give moments to a compound with one d electron that really has none, as it does the metal SrVO₃, and VO₂, whose ions really pair."], "caution": "Some of these results are doubtful; see the notes after them.", "structure": {"cell": {"a": 4.86, "b": 5.404, "c": 7.503, "alpha": 99.9, "beta": 111.97, "gamma": 91.61}, "sites": [["V", "1a", 0, 0, 0], ["V", "1a", 0.0472, 0.194, 0.6479], ["V", "1a", 0.5, 0.5625, 0.3033], ["O", "1a", 0.2978, 0.3128, 0.1614], ["F", "1a", -0.2108, 0.4089, 0.4809], ["F", "1a", 0.2769, 0.8055, 0.1664], ["F", "1a", 0.338, 0.6412, 0.4724], ["F", "1a", 0.2488, -0.0006, 0.8412], ["F", "1a", 0.2369, 0.4663, 0.8094], ["F", "1a", 0.264, 0.1435, 0.5076], ["F", "1a", 0.7834, 0.9245, 0.5003], ["F", "1a", 0.8197, 0.0938, 0.1528], ["F", "1a", 0.7515, 0.6126, 0.1946], ["F", "1a", 0.8011, 0.7283, 0.8447], ["F", "1a", 0.7984, 0.198, 0.8195]], "relaxed_in": "r²SCAN+U+rVV10 (U = 1 eV on V)", "starting_structure": "a calculated one from the Materials Project"}, "values": {"magnetic_order": "ferromagnetic", "kind_of_order_is_decided_in_this_method": false, "net_moment_μB_per_formula_unit": 2.0, "magnetisation_T": 0.13, "site_moments_μB": {"V1": 0.72, "V2": 0.73, "V3": 0.05, "F6": 0.04, "F5": -0.04}, "list_of_orders": [{"order": "parallel spins", "energy_meV_per_magnetic_atom": 0}, {"order": "spins opposed in none of the V1–V2 pairs at 3.09 Å, all at 4.65 Å, all at 4.71 Å and none at 4.75 Å", "energy_meV_per_magnetic_atom": 0.1}, {"order": "spins opposed in none of the V1–V2 pairs at 3.09 Å, none at 4.65 Å, none at 4.71 Å and all at 4.75 Å", "energy_meV_per_magnetic_atom": 0.1}, {"order": "spins opposed in none of the V1–V2 pairs at 3.09 Å, all at 4.65 Å, all at 4.71 Å and all at 4.75 Å", "energy_meV_per_magnetic_atom": 0.2}, {"order": "spins opposed in all of the V1–V2 pairs at 3.09 Å, none at 4.65 Å, all at 4.71 Å and all at 4.75 Å", "energy_meV_per_magnetic_atom": 2.3}]}, "ground_state": {"method": "r²SCAN+U+rVV10", "program": "dft", "energy_above_hull_meV_per_atom": 35}, "notes_on_the_results": {"notes": ["By their coarse meshes of k-points, the list's energies can be several meV off.", "The crystal's relaxation moved far from the starting structure.", "Another structure of this formula, one from the Materials Project in space group Pc, lies 33 meV per atom below the crystal.", "The magnetic order is undecided, since the lowest states are too close to rank with confidence. One of them has opposed spins and no net moment, and the values are for another.", "This is the lowest state found from 23 collinear starts. The list's distances and energies, per magnetic atom, are from rougher runs with fewer k-points, on the structure relaxed from parallel spins. With the full k-points, and relaxed only where that promised a gain, the best other state lies 0.1 meV per magnetic atom higher. In the rougher runs, an opposed order at +2.4 meV per magnetic atom has a gap in r²SCAN+U+rVV10 that is 0.14 eV wider than parallel spins'. The list leaves out further states, from +0.3 up. The atoms that count as magnetic here are 2/3 of the V.", "The electrons with a U may settle in several states, and this is the lowest that a search found in this cell."]}}